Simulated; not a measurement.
{"film": "amorphous In–Ga oxide (In:Ga = 1:5)", "defect": "one added H", "method": "Plane-wave PAW DFT in VASP 6.6.1, with the potentials In_d, Ga_d_GW, Zn, O and H, at 450 eV, in a periodic amorphous cell of about 72 metal atoms, made self-consistent at the one k-point (¼, ¼, ¼). Each run begins with a rough one in PBEsol, which in a charged cell gives a BRMIX warning, as it starts from neutral atoms. Every run is a single point at a structure that r²SCAN relaxed in our DFT code, in a cell that a learned potential had quenched. A defect's structure is a minimum from a search about one site. It needn't be the lowest there, nor its charge the stable one. The cell has one defect for about 100 O, and a uniform background cancels any charge. Its O are matched to the perfect film's by the least movement, which also names any vacant site, and a distance from the defect is from the nearest of that site and its H. r²SCAN and LAK are meta-GGAs, and HSE06 is a screened hybrid. A shift is a core electron's binding energy, as XPS sees it, less its element's mean in the perfect cell. An initial-state shift has no hole, and is that of the depth of r²SCAN's 1s level, for the metals too. A shift with the hole comes from the cost in total energy of taking an electron from one atom's O 1s, In 3d, Ga 2p or Zn 2p shell and out of the cell, while the valence electrons relax, without spin, and the atoms and the other core electrons are held. That cost less the 1s level's depth is set against its mean over eight O, or two atoms of that metal, drawn at random from the perfect cell, and the difference is added to the initial-state shift. A defect's cell is aligned with the perfect one on the levels of the half of the atoms that lie furthest from the defect. The atoms described are any hydroxyl's O, the nearest metal to any H on metal and, where electrons are trapped, the nearby metal or pair of metals whose spheres gain most s electrons in r²SCAN. Beside an H, those must also match the metals that hold the electrons in our DFT code. If that leaves no O or no metal, the most changed one is added, which is that within 4 Å whose 1s level the defect moves most, up or down. In, Ga and Zn count as bonded to O within 2.65, 2.35 and 2.5 Å, and to H within 2.45, 2.2 and 2.25, and H to O within 1.3.", "film's_making": "The film is modelled by 8 cubic, periodic and stoichiometric cells of 180 atoms, with no surface and no hydrogen of their own. A learned potential cooled each from a melt, at 10 K/ps from 1,900 to 700 K, at no pressure. r²SCAN relaxed the cells to zero pressure, though a cube keeps a shear stress of about 1 GPa, and aged them: it put a vacancy (neutral, and +2) or a proton at each O, or a hydride beside each metal atom, relaxed, undid that and relaxed again, and kept any form that was over 0.04 eV lower with no O–O or metal–metal bond. A wider search can still find lower ones. A sputtered or ALD film isn't made so, and its structure may differ.", "known_errors": "An initial-state shift can have the wrong sign beside a defect: in our first 450 or so defects, r²SCAN's hole added 0.4 to 1.0 eV at a hydroxyl, and took 0.3 to 1.0 eV from a metal with trapped electrons, 0.2 ± 0.1 from a hydride's metal and 0.1 ± 0.2 from an O beside a vacancy. Beside a charged defect that was alone, with no free carriers, the shifts would be roughly 0.2 eV higher for each positive charge and lower for each negative one, which can be 100% of them, and that isn't added. The few drawn atoms leave the zero of the shifts with a hole unsure by about 0.04 eV, or 8% of a shift of 0.5 eV. In five defects' cells, a cutoff of 600 eV or four k-points moved r²SCAN's shifts by at most 0.01 eV, or 2% of their mean size. Between gases, such shifts were within about 5% of those of PySCF with all electrons, though each metal had only two or three gases. No larger cell was tried, and no second code has repeated a film.", "lab_check": "Against hydroxyls' measured O 1s shifts in eight crystalline hydroxides and oxyhydroxides, r²SCAN's were 14% (0.16 eV) off on average, mostly too small, which passes our bar of 25%. LAK's and HSE06's were 12% off. In amorphous InGaZnO₄, ZnGa₂O₄ and ZnAl₂O₄, seven separations of O 1s from a metal's line, less the same in that metal's own oxide, were 92% (0.23 eV) off in r²SCAN, which misses that bar, though the sources themselves scatter by 0.1 to 0.3 eV. The shifts of metal–metal bonds in GaSe and InSe had the right sign and were 33% too small, but are too few for a test. No shift at a vacancy or a hydride was checked.", "series": "XPS shifts: added H atoms in amorphous In–Ga oxide (In:Ga = 1:5)", "cell": {"name": "cell 6, site 141", "atoms_with_no_defect": "In12 Ga60 O108", "side_Å": 13.13, "film's_density_g/cm³": 5.5}, "charge": "−1", "hydrogen_is": "H on metal", "atoms_within_4_Å_of_the_defect_or_described_below,_by_their_numbers_in_this_cell,_xyz_in_Å": "H 180: 0.00 0.00 0.00; In 4: 0.01 -1.12 -1.36; Ga 20: -1.51 -1.33 1.42; O 89: 2.05 0.52 1.48; O 153: -1.12 2.01 -1.23; O 157: -1.53 -2.09 -0.36; Ga 69: 0.95 -0.65 2.43; O 160: 0.44 -2.18 1.53; O 172: 2.13 -0.59 -1.58; O 126: -0.78 -0.22 2.76; Ga 65: 2.91 -0.22 0.01; O 141: -2.80 0.08 0.82; Ga 14: -2.44 1.78 0.24; O 122: -0.86 -0.25 -3.16; O 96: -1.23 2.94 1.12; Ga 37: -0.99 1.57 -3.00; Ga 29: 2.25 2.34 1.93; In 3: -0.18 3.76 -0.50; O 86: 0.45 -2.51 -2.86; O 148: 1.75 3.42 0.49", "about_this_form": ["This form came from a search for H on metal, which usually isn't the lowest at this charge: in r²SCAN a hydroxyl beside a metal–metal bond is often lower."], "atoms": [{"line": "O 1s of atom 122", "is": "the most changed O within 4 Å", "neighbours_(and_how_many_O_each_metal_has)": "Ga at 1.83 Å (4 O), Ga at 1.89 Å (4 O), In at 2.18 Å (4 O)", "from_the_defect_Å": 3.29, "in_the_perfect_film": "Ga at 1.78 Å (4 O), Ga at 1.78 Å (4 O)", "moved_from_there_Å": 0.3, "initial-state_shift_in_r²SCAN_eV": -0.19, "of_which_the_change_from_the_perfect_film_eV": 1.11, "shift_with_the_hole_eV": {"r²SCAN": -0.21, "LAK": -0.2, "HSE06": -0.22}}, {"line": "In 3d of atom 4", "is": "the nearest metal to an H on metal", "neighbours": "O at 2.08, 2.10, 2.18 and 2.20 Å; H at 1.76 Å; nearest metal Ga at 2.98 Å", "from_the_defect_Å": 1.76, "in_the_perfect_film": "O at 2.07, 2.09, 2.10, 2.18 and 2.29 Å; nearest metal Ga at 3.24 Å", "moved_from_there_Å": 1.54, "initial-state_shift_in_r²SCAN_eV": -0.48, "of_which_the_change_from_the_perfect_film_eV": -0.8, "shift_with_the_hole_eV": {"r²SCAN": -0.6, "LAK": -0.65, "HSE06": -0.62}}], "other_atoms_within_4_Å": {"columns": "the atom (and its neighbours), its distance from the defect in Å, its initial-state shift in r²SCAN, and the change in that from the perfect film, in eV", "rows": ["Ga 20 (5 O, was 4 O) 2.46 -0.36 -0.03", "O 89 (Ga3) 2.58 0.66 0.04", "O 153 (InGa2) 2.61 -0.14 0.07", "O 157 (InGa2) 2.62 -0.51 -0.65", "Ga 69 (4 O) 2.69 -0.39 -0.11", "O 160 (InGa2, was In2Ga) 2.70 -0.90 -0.72", "O 172 (InGa2) 2.72 0.24 -0.46", "O 126 (InGa2, was Ga2) 2.88 -1.27 -0.24", "Ga 65 (4 O) 2.91 0.12 -0.03", "O 141 (InGa2) 2.92 -0.23 -0.27", "Ga 14 (5 O) 3.03 0.26 0.05", "O 96 (InGa2) 3.38 -0.12 0.06", "Ga 37 (4 O) 3.53 -0.06 0.44", "Ga 29 (4 O) 3.77 0.07 -0.02", "In 3 (5 O) 3.80 -0.23 0.05", "O 86 (In2Ga) 3.84 -0.58 -0.28", "O 148 (InGa2) 3.88 0.19 -0.03"]}, "initial-state_shifts_in_r²SCAN_of_the_cell's_108_O": {"mean_change_from_the_perfect_film_of_the_11_within_4_Å_eV": -0.13, "greatest_eV": {"here": 0.8, "at_the_same_sites_in_the_perfect_film": 0.89}, "number_over_+0.8_eV": {"here": 1, "at_the_same_sites_in_the_perfect_film": 1}}, "rough_addition_to_the_shifts_beside_the_defect_if_it_were_alone,_with_no_background_or_free_carriers,_as_a_point_charge_in_the_film's_calculated_static_permittivity_eV": -0.22, "mean_seconds_for_one_hole_on_16_vCPUs,_with_the_last_two_starting_from_r²SCAN's_orbitals": {"the start in PBEsol": 285, "r²SCAN": 426, "LAK": 528, "HSE06": 2815}, "run_times": ["r²SCAN ground state, with core levels and field gradients, in VASP, 2 runs (180 to 181 atoms): 624 to 748 s each on 16 vCPUs (AMD EPYC, Intel Xeon).", "single points with a core hole in r²SCAN, then LAK, then HSE06, in VASP, 2 runs (181 atoms): 3,067 to 5,045 s each on 16 vCPUs (AMD EPYC).", "LAK ground state, with core levels and field gradients, in VASP (181 atoms): 958 s on 16 vCPUs (AMD EPYC).", "HSE06 ground state, with core levels and field gradients, in VASP (181 atoms): 5,286 s on 16 vCPUs (AMD EPYC)."]}